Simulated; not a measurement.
{"material": "amorphous Fe₄₅Co₂₈B₁₅Ta₁₂", "nominal_atomic_percent": {"B": 15.0, "Co": 28.0, "Fe": 45.0, "Ta": 12.0}, "how_its_cells_were_made": "The learned potential PET-OMat-S 1.0 cooled 4 melts of about 100 atoms (starting temperature 3300 to 3900 K) at 91 to 110 K/ps, with its pressure corrected to DFT's, to 45% of their starting temperature, and then to 300 K in a few ps. VASP, in r²SCAN at one k-point, with collinear spin from a ferromagnetic start, then relaxed each glass's atoms and volume at 0 K. So fast a quench leaves more disorder than a real glass has, and the composition may really crystallise or unmix.", "cell": "Number 2 of 4. One cell's values scatter about the glass's.", "atoms_in_the_cell": {"B": 15, "Co": 29, "Fe": 46, "Ta": 12}, "structure": {"method": "A learned potential's quench, relaxed in r²SCAN by VASP.", "cubic_cell_side_angstrom": 10.499, "positions_angstrom": {"B": [[9.56, 7.4, 6.24], [1.49, 0.42, 9.83], [6.14, 8.52, 1.8], [9.38, 9.46, 3.52], [5.62, 4.58, 9.58], [7.98, 9.79, 9.55], [3.76, 6.92, 1.65], [5.08, 10.06, 8.21], [5.57, 5.86, 6.42], [1.92, 5.82, 4.19], [5.4, 1.2, 0.98], [1.25, 5.36, 0.09], [8.64, 6.85, 7.79], [0.28, 1.6, 9.43], [8.71, 0.23, 6.48]], "Co": [[7.14, 3.03, 9.21], [2.48, 1.41, 8.41], [3.74, 6.17, 3.43], [3.28, 5.46, 6.05], [3.66, 2.79, 5.19], [3.47, 10.16, 9.73], [1.98, 1.33, 6.04], [7.43, 8.78, 3.43], [8.45, 3.57, 7.45], [9.7, 2.04, 6.04], [8.89, 9.03, 5.36], [4.68, 1.3, 6.94], [7.81, 9.25, 1.03], [6.66, 8.32, 8.29], [2.69, 3.49, 7.25], [1.92, 5.29, 8.61], [2.3, 9.86, 4.46], [4.62, 2.4, 2.69], [5.61, 3.14, 0.54], [7.32, 1.09, 0.18], [4.25, 8.75, 1.12], [0.11, 5.13, 3.57], [0.9, 6.22, 5.9], [9.85, 5.84, 1.1], [6.09, 6.7, 4.37], [4.83, 7.65, 6.45], [4.32, 8.23, 8.81], [5.12, 1.35, 9.39], [2.54, 7.27, 7.53]], "Fe": [[8.97, 0.42, 2.0], [1.58, 6.2, 2.02], [2.03, 1.69, 3.4], [2.87, 4.02, 3.24], [0.7, 10.15, 2.66], [8.53, 3.41, 4.52], [1.39, 3.32, 9.88], [0.96, 3.81, 1.67], [6.92, 0.34, 8.18], [9.24, 2.7, 0.26], [3.44, 0.08, 2.32], [0.78, 8.78, 6.36], [0.67, 1.41, 1.06], [9.89, 8.19, 1.87], [1.55, 9.04, 8.74], [2.36, 8.25, 2.63], [9.35, 5.29, 6.39], [2.83, 7.17, 10.25], [10.09, 2.25, 3.18], [6.11, 2.33, 4.54], [0.41, 7.99, 4.1], [7.12, 4.78, 5.6], [4.29, 0.64, 4.6], [7.36, 2.33, 2.25], [7.49, 4.82, 0.28], [0.38, 0.35, 7.6], [7.31, 1.88, 6.47], [7.36, 7.26, 6.26], [7.48, 6.82, 1.88], [4.93, 4.57, 4.72], [0.11, 0.26, 4.87], [8.15, 0.77, 4.3], [0.53, 7.39, 10.27], [3.92, 3.33, 9.17], [9.96, 10.11, 10.21], [2.71, 7.61, 5.11], [8.91, 1.37, 8.52], [1.74, 9.41, 0.7], [8.78, 4.26, 2.29], [6.17, 0.17, 2.64], [0.15, 7.07, 8.0], [7.0, 5.65, 8.28], [5.9, 9.67, 10.25], [4.38, 5.83, 8.34], [9.03, 9.08, 7.8], [0.4, 2.98, 7.77]], "Ta": [[6.4, 9.81, 5.86], [1.1, 3.61, 5.15], [9.73, 5.0, 9.19], [5.65, 6.81, 0.12], [8.48, 7.47, 10.01], [6.17, 4.74, 2.62], [8.66, 6.49, 4.06], [4.72, 8.65, 3.8], [3.33, 9.7, 6.77], [3.14, 1.87, 0.64], [3.56, 4.8, 0.71], [5.51, 3.65, 7.22]]}}, "density": {"method": "The volume that VASP's r²SCAN gave after the learned potential's quench.", "known_error": "Against 31 measured amorphous metals it was 3% high on average, and its root-mean-square error in a change was 9%.", "g_per_cm3": 9.49}}